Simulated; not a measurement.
{"formula": "BaSr2(AsO4)2", "space_group": "R-3m", "property": "band gap under pressure", "method": {"name": "r²SCAN, from cells of slightly less and more volume with the shape and atoms relaxed, at 0 K", "program": "dft", "known_error": "In our tests of r²SCAN on nine mostly stiff crystals without moments, the gap's dE/d ln V was on average 1.0 eV from the measured one and its dE/dP 7 meV per GPa, though a soft crystal's error per GPa can be many times that."}, "notes": ["The remaining notes are on the crystal's structure and ground state.", "The gap in r²SCAN is typically 20 to 30% too narrow, by our tests."], "structure": {"cell": {"a": 5.638, "c": 20.449}, "sites": [["Ba", "3a", 0, 0, 0], ["Sr", "6c", 0, 0, 0.2048], ["As", "6c", 0, 0, 0.4092], ["O", "6c", 0, 0, 0.3265], ["O", "18h", 0.1629, 0.8371, 0.5625]], "relaxed_in": "r²SCAN", "starting_structure": "a calculated one, made by putting other elements into a structure from the Materials Project or the Crystallography Open Database and relaxing it with the learned potential PET-OMat"}, "values": {"gap_slope_with_pressure_meV_per_GPa": 65.0, "gap_slope_with_log_volume_eV": -5.56, "least_direct_gap_slope_with_log_volume_eV": -4.47, "hydrostatic_bulk_modulus_GPa": 85.5}, "ground_state": {"method": "r²SCAN", "program": "dft", "energy_above_hull_meV_per_atom": 10, "band_gap_eV": 4.98, "magnetic_order": "none"}, "notes_on_the_results": {"notes": ["With 2% less and more volume (steps of 0.02 in ln V), and the shape and atoms relaxed, the pressure changes by +1.80 and −1.62 GPa, which is a bulk modulus of 85.5 GPa. Each 1% of volume changes a by 0.39% and c by 0.22%.", "The r²SCAN gap changes by +112 meV when squeezed and by −111 meV when stretched, so dE/d ln V is −5.56 eV and dE/dP is 65.0 meV per GPa.", "The least direct gap changes by +89 meV when squeezed and by −90 meV when stretched, so its dE/d ln V is −4.47 eV and its dE/dP is 52.2 meV per GPa."]}, "run_times": {"this_property": ["r²SCAN relaxation in a fixed cell, 5 runs (13 atoms, 245 k-points): from 8 s (3 steps) to 14 s (6 steps) on 16 vCPUs (AMD EPYC), summing to 59 s.", "r²SCAN single point with band energies, 3 runs (13 atoms, 4×4×4 k-mesh, bands at 27 k-points): 11 to 13 s each on 4 vCPUs (AMD EPYC), summing to 36 s.", "Together these used 18 vCPU-minutes."]}}